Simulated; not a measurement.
{"formula": "BaSO4", "space_group": "Pnma", "property": "point defect", "of": {"defect": "Sr on Ba's site"}, "method": {"name": "HSE06 supercell at one k-point, with the atoms held where r²SCAN left them after a search in PBEsol, and corrected for its size", "program": "VASP 6.6.1, with our DFT code for the band gap and the permittivities, and pydefect 0.10.1 for the correction", "known_error": "This sort of defect wasn't checked systematically, but donors' levels deeper than 0.1 eV were 0.3 eV from measured ones on average, and anion vacancies' 0.5 eV."}, "notes": ["Charges from +2 to −2 were calculated, in a supercell of 96 atoms whose images lie 11.4 Å apart. There, at one mean-value k-point, away from Γ, VASP relaxed 16 defect structures with PBEsol, and then, with r²SCAN, the best at each charge that the defect held. A relaxation stops, often at its first step in the second functional, once it is predicted to gain under 4 meV more in the first or 8 meV in the second, and that gain is counted. One that runs out of steps may have up to 50 meV left. The size correction (after Kumagai and Oba) uses a static permittivity of 8.5 to 16.0 by axis.", "An electron that might trap itself beside it wasn't sought.", "The remaining notes are on the crystal's structure and ground state.", "The gap in r²SCAN is typically 20 to 30% too narrow, by our tests."], "caution": "Some of these results are doubtful; see the notes after them.", "structure": {"cell": {"a": 8.905, "b": 5.454, "c": 7.177}, "sites": [["Ba", "4c", 0.1845, 0.25, 0.1578], ["S", "4c", 0.0635, 0.25, 0.6906], ["O", "4c", 0.1851, 0.25, 0.5502], ["O", "4c", 0.4135, 0.25, 0.8941], ["O", "8d", 0.0807, 0.0291, 0.8115]], "relaxed_in": "r²SCAN", "starting_structure": "a measured one from the Crystallography Open Database"}, "values": {"stable_charges": null, "transition_levels": null}, "ground_state": {"method": "r²SCAN", "program": "our DFT code", "energy_above_hull_meV_per_atom": 0, "magnetic_order": "none"}, "notes_on_the_results": {"notes": ["VASP then ran HSE06 on four of the defect's structures and on the perfect cell, with the atoms held. Those are the states that were stable in r²SCAN or might become so, and the hybrid hasn't tested any other charge. The valence-band top is the perfect cell's highest level, moved by r²SCAN's step from its k-point to the true top, and the gap of 8.1 eV is HSE06's by our DFT code.", "Its levels in HSE06 aren't settled, since the study in r²SCAN, with self-interaction taken out, traps a hole on it, and the hybrid binds it less than that study does, and by under 0.6 eV if at all, on a structure from that study.", "Counting from the valence-band top, the study from r²SCAN's energies, in the same gap, has (+1/0) at 1.13 eV; (0/−2) at 6.24 eV. That study's energy at a charge of +1 isn't plain r²SCAN's, whose self-interaction tends to spread a carrier. The trapped hole's energy is taken from its orbital, as calculated in the same structure without that carrier. Not all of that study's levels are settled.", "These further numbers aren't settled. By HSE06's own states, at +1, 0, −1 and −2, (+1/0) lies 0.13 eV above the valence-band top, and (0/−2) lies 1.76 eV below the conduction-band bottom.", "The remaining notes are on the crystal's structure and ground state.", "Learned potentials relaxed some other structures of this formula and put them higher, and DFT didn't calculate them, so one may still be lower."]}, "run_times": {"this_property": ["Our DFT code, r²SCAN single point (24 atoms, 36 k-points): 12 s on 4 vCPUs (AMD EPYC).", "Our DFT code, HSE06 single point with band energies (24 atoms, 16 k-points, bands at 2 k-points): 74 s on 16 vCPUs (AMD EPYC).", "Our DFT code, r²SCAN single point with band energies (24 atoms, 64 k-points, bands at 4 k-points): 21 s on 4 vCPUs (AMD EPYC).", "Our DFT code, r²SCAN DFPT Γ-point phonons, permittivity and Born charges with their ground state (24 atoms, 36 k-points, further k-points of its own for the field's response): 50 s on 16 vCPUs (AMD EPYC).", "pydefect, finite-size charge corrections, 26 runs: 2 to 6 s each on 4 vCPUs, summing to 71 s.", "Its runs, timed or not, include those on the perfect crystal, and the semilocal search for the defect's structures."]}}